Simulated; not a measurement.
{"formula": "YNi6P4", "space_group": "P-6m2", "property": "plasma frequency and Fermi velocity", "method": {"name": "r²SCAN", "program": "The DFT code and BoltzTraP2 26.3.1", "known_error": "In our tests on 28 metals, its plasma frequencies missed the measured ones by 13% in the median and were mostly too high, most of all in the magnets Fe and FeSn, at 1.7 and 2.6 times the measured."}, "notes": ["BoltzTraP2 interpolated the bands from 140 irreducible k-points. The sums over the Fermi surface are at 300 K, without spin–orbit coupling. The plasma frequency is Drude's, unscreened. All electrons are taken to have one mean free path λ, which isn't calculated. Correlations that make electrons heavier are left out."], "structure": {"cell": {"a": 6.564, "c": 3.595}, "sites": [["Y", "1a", 0, 0, 0], ["Ni", "3j", 0.5368, 0.4632, 0], ["Ni", "3k", 0.2031, 0.7969, 0.5], ["P", "1c", "1/3", "2/3", 0], ["P", "3k", 0.8107, 0.1893, 0.5]], "relaxed_in": "r²SCAN", "starting_structure": "a calculated one from the Alexandria database"}, "values": {"plasma_frequency_eV": 3.38, "rms_fermi_velocity_1e5_m_per_s": 3.86, "resistivity_times_mean_free_path_1e-16_ohm_m2": 17.5, "lowest_plasma_frequency_eV": 3.03, "highest_plasma_frequency_eV": 3.99, "resistivity_times_mean_free_path_along_best_axis_1e-16_ohm_m2": 12.9, "resistivity_times_mean_free_path_along_worst_axis_1e-16_ohm_m2": 21.3}, "ground_state": {"method": "r²SCAN", "program": "dft", "energy_above_hull_meV_per_atom": 72, "magnetic_order": "none"}, "notes_on_the_results": {"notes": ["The plasma frequency is 3.03 eV in the ab plane and 3.99 along c, with a root mean square of 3.38. On their own k-mesh, these sums have 0.36 states per eV and atom at the Fermi level.", "The resistivity times λ is 21.3 × 10⁻¹⁶ Ω m² in the ab plane and 12.9 along c, with a harmonic mean of 17.5."]}, "run_times": {"this_property": ["r²SCAN single point with band energies (11 atoms, 396 k-points, bands at 56 k-points): 13 s on 4 vCPUs (AMD EPYC).", "r²SCAN single point with band energies, 2 runs (11 atoms, 396 k-points): 7 s (bands at 140 k-points) and 13 s (bands at 320 k-points) on 16 vCPUs (AMD EPYC).", "BoltzTraP2, band interpolation and Boltzmann transport, 2 runs (11 atoms): 4 s (6 bands, 56 irreducible k-points) and 4 s (7 bands, 140 irreducible k-points) on 4 vCPUs (AMD EPYC).", "Together these used 6.7 vCPU-minutes."]}}